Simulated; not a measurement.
{"material": "amorphous Sb₂₇Ge₂₃Te₂₆Se₂₄", "family": "selector and phase-change alloys", "design": {"base": "Te", "second": "Sb", "second_percent": 27, "third": "Se", "third_percent": 24, "fourth": "Ge", "fourth_percent": 23}, "nominal_atomic_percent": {"Ge": 23.0, "Sb": 27.0, "Se": 24.0, "Te": 26.0}, "method": "One cell of this glass, which learned potentials quenched from the melt and DFT then relaxed. One cell's values scatter about the glass's. The melts were cooled under a load, which was chosen to bring six trial glasses near their measured densities. So fast a quench leaves more disorder than a real glass has, and the composition may really crystallise or unmix. VASP then calculated the cells in r²SCAN+rVV10 at one k-point, without spin. A cell counts as relaxed if no force is over 0.15 eV/Å. A learned potential proposes how the ions follow a strain or a field, and directions in which it slides are pinned. That can leave one cell's modulus a fifth too high. The moduli are Voigt's averages, an upper bound. Neighbours are counted within 0.4 Å of the sum of their covalent radii but not across four-membered rings, and their means are over the atoms. The mean bond length averages each kind of bond's median. The formation energy is from the elements' crystals and molecules, whose runs had their own cutoff and k-meshes, with no correction. The electrons' responses are plain r²SCAN's. The spectrum is of independent electrons on a finer mesh, with the empty bands raised by HSE06's shift. Tauc's line is fitted where α is 100,000 to 400,000 per cm. The index is at 1550 nm, from that spectrum alone. The index leaves out the defects' absorption, below the Tauc gap or under 0.25 eV in r²SCAN. A nearly gapless cell's index can be a fifth from the others'.", "check_against_measurements": {"summary": "Against measurements on chalcogenide films and glasses, this method's mean error, and its root-mean-square error in a change, were: density 3% low and 4% (32 cases, and 1 with no value); Young's modulus 14% low and 20% (32 cases); index 7% high and 11% (18 cases); dielectric constant κ 4% high and 24% (8 cases, and 2 with no value); Tauc gap 22% low and 29% (27 cases). Over amorphous materials of all sorts, they were 1% high and 2% for 50 bond lengths, and 1% high and 13% for 53 coordination numbers. Between like materials the Tauc gap did no better than predicting no change. There were too few cases to judge dielectric constant κ. No formation energy or thermal conductivity was compared.", "properties": {"density": {"bar": "met", "least_change_taken_as_resolved": "10%"}, "Young's modulus": {"bar": "missed, with an error in a change of 20%, against a bar of 13% and 44% for predicting no change", "least_change_taken_as_resolved": "22%"}, "refractive index": {"bar": "missed, with an error in a change of 11%, against a bar of 3.5% and 22% for predicting no change", "least_change_taken_as_resolved": "13%"}, "mean bond length": {"bar": "missed, with an error in a change of 2.7% among films, against a bar of 2% and 22% for predicting no change", "least_change_taken_as_resolved": "4%"}, "mean coordination number": {"bar": "missed, with an error in a change of 13% (15% among films), against a bar of 10% and 69% for predicting no change", "least_change_taken_as_resolved": "17%"}}, "failed": {"Tauc gap, between like materials": "an error in a change of 29%, against a bar of 9% and 24% for predicting no change"}}, "atoms_in_the_cell": {"Ge": 22, "Sb": 26, "Se": 23, "Te": 25}, "density_g_per_cm3": 5.504, "youngs_modulus_gpa": 28.259, "mean_coordination": 2.771, "mean_bond_length_angstrom": 2.713, "formation_energy_ev_per_atom": -0.045, "refractive_index": 4.354, "tauc_gap_ev": 0.782, "bulk_modulus_gpa": 20.587, "shear_modulus_gpa": 11.115, "hse06_gap_between_levels_at_gamma_ev": 0.912, "failures": ["It gave no response to a field. The electrons didn't reach self-consistency."], "structure_from_the_learned_potential": {"cubic_cell_side_angstrom": 14.279, "positions_angstrom": {"Ge": [[7.861, 7.386, 12.67], [12.332, 0.203, 10.725], [13.752, 6.635, 4.744], [13.962, 5.371, 6.939], [1.003, 12.909, 8.347], [12.534, 3.279, 11.592], [9.495, 8.538, 9.566], [0.391, 9.0, 7.169], [6.548, 14.267, 8.437], [2.344, 1.715, 3.766], [12.017, 11.35, 6.571], [3.738, 9.197, 9.748], [10.414, 11.613, 10.787], [2.747, 9.421, 13.75], [3.835, 13.883, 10.947], [1.466, 2.113, 9.361], [3.197, 13.401, 0.822], [14.257, 5.394, 13.942], [4.047, 5.127, 8.865], [9.024, 9.967, 0.835], [13.742, 10.543, 11.773], [14.215, 12.804, 10.6]], "Sb": [[8.771, 2.225, 0.073], [5.627, 4.47, 2.038], [1.83, 6.305, 1.385], [3.197, 5.875, 5.26], [6.457, 1.682, 1.715], [2.57, 9.548, 4.016], [0.842, 6.476, 10.299], [9.759, 6.536, 2.509], [7.97, 1.75, 4.29], [6.172, 3.763, 11.672], [13.553, 0.757, 3.436], [10.444, 4.879, 6.782], [9.025, 12.907, 4.97], [5.895, 11.352, 13.361], [6.496, 10.449, 7.411], [3.659, 12.856, 5.634], [11.8, 7.997, 1.102], [10.582, 7.719, 12.59], [10.912, 14.117, 2.547], [8.085, 4.602, 9.596], [11.126, 7.078, 4.989], [10.404, 4.732, 12.586], [6.464, 3.753, 7.362], [0.558, 13.21, 0.414], [9.879, 13.886, 14.125], [10.202, 10.105, 4.634]], "Se": [[0.533, 10.585, 14.136], [1.837, 4.417, 7.764], [10.065, 13.876, 10.314], [3.977, 14.232, 2.959], [8.353, 10.477, 10.701], [12.356, 1.208, 12.925], [7.508, 5.209, 13.654], [3.477, 10.733, 11.779], [4.199, 3.577, 4.139], [11.57, 11.279, 12.824], [1.21, 9.195, 9.53], [4.098, 11.088, 1.032], [10.262, 2.297, 3.097], [8.193, 12.416, 7.522], [11.254, 10.484, 1.915], [2.733, 8.774, 6.453], [7.595, 1.635, 12.067], [1.075, 0.728, 7.288], [0.235, 11.496, 6.504], [12.553, 2.213, 9.43], [5.097, 6.474, 7.013], [1.461, 0.179, 11.499], [0.065, 8.721, 3.718]], "Te": [[11.989, 10.412, 9.106], [7.835, 4.57, 4.959], [8.518, 1.816, 8.064], [4.87, 0.26, 13.491], [0.976, 1.914, 1.383], [5.661, 10.983, 4.761], [4.341, 7.458, 3.165], [8.043, 8.778, 3.098], [13.808, 7.554, 12.539], [11.378, 13.876, 6.253], [6.055, 8.562, 14.092], [7.008, 7.286, 10.139], [0.267, 12.444, 3.109], [3.504, 4.374, 0.201], [11.991, 4.472, 0.66], [5.379, 0.713, 6.125], [3.584, 6.7, 11.124], [3.531, 12.153, 8.499], [12.661, 3.31, 5.96], [7.785, 12.367, 1.285], [12.312, 6.23, 8.764], [0.821, 3.842, 11.964], [8.633, 8.673, 6.855], [0.373, 4.704, 3.276], [4.339, 1.994, 9.774]]}}, "structure_relaxed_by_dft": {"cubic_cell_side_angstrom": 14.338, "positions_angstrom": {"Ge": [[7.927, 7.613, 12.783], [12.435, 0.105, 10.825], [13.894, 6.68, 4.772], [14.074, 5.458, 7.012], [0.952, 12.804, 8.303], [12.584, 3.35, 11.599], [9.49, 8.545, 9.575], [0.415, 8.93, 7.109], [6.574, 14.28, 8.574], [2.223, 1.869, 3.73], [11.981, 11.345, 6.607], [3.751, 9.248, 9.862], [10.529, 11.602, 10.773], [2.718, 9.493, 13.821], [4.055, 13.935, 10.948], [1.155, 1.972, 9.387], [3.021, 13.544, 0.815], [0.005, 5.313, 13.973], [4.119, 5.242, 8.865], [9.076, 10.08, 0.708], [13.846, 10.513, 11.823], [14.315, 12.756, 10.617]], "Sb": [[8.754, 2.263, 0.136], [5.672, 4.324, 2.17], [1.885, 6.185, 1.385], [3.264, 6.008, 5.325], [6.594, 1.565, 1.926], [2.656, 9.568, 3.937], [0.855, 6.43, 10.383], [9.839, 6.52, 2.671], [8.181, 1.919, 4.397], [6.146, 3.609, 11.669], [13.578, 0.791, 3.467], [10.573, 4.904, 6.835], [9.004, 12.967, 5.012], [5.804, 11.588, 13.405], [6.508, 10.501, 7.393], [3.634, 12.974, 5.657], [11.834, 7.963, 1.149], [10.666, 7.938, 12.704], [10.951, 14.262, 2.578], [8.093, 4.596, 9.67], [11.279, 7.164, 5.148], [10.267, 4.982, 12.717], [6.48, 3.806, 7.402], [0.375, 13.196, 0.413], [9.936, 14.008, 14.181], [10.155, 10.098, 4.585]], "Se": [[0.452, 10.574, 14.28], [1.871, 4.56, 7.857], [10.184, 13.86, 10.251], [3.797, 0.059, 2.951], [8.422, 10.509, 10.718], [12.362, 1.222, 12.955], [7.889, 5.481, 13.961], [3.283, 10.836, 11.818], [4.219, 3.603, 4.275], [11.705, 11.411, 12.823], [1.235, 9.124, 9.475], [4.03, 11.252, 1.015], [10.422, 2.432, 3.09], [8.271, 12.435, 7.567], [11.283, 10.483, 1.88], [2.781, 8.852, 6.406], [7.652, 1.563, 12.162], [1.044, 0.583, 7.256], [0.135, 11.431, 6.445], [12.804, 2.055, 9.436], [5.203, 6.6, 7.006], [1.545, 0.167, 11.298], [0.162, 8.697, 3.601]], "Te": [[12.118, 10.332, 9.148], [7.872, 4.742, 5.018], [8.495, 1.83, 8.139], [4.707, 0.407, 13.583], [0.822, 1.905, 1.308], [5.671, 11.093, 4.767], [4.377, 7.452, 3.104], [8.042, 8.798, 2.948], [13.937, 7.578, 12.687], [11.397, 13.911, 6.304], [5.962, 8.727, 14.074], [7.047, 7.289, 10.223], [0.177, 12.5, 3.11], [3.544, 4.14, 0.312], [12.022, 4.453, 0.575], [5.487, 0.679, 6.205], [3.576, 6.712, 11.195], [3.469, 12.051, 8.411], [12.825, 3.371, 5.982], [7.748, 12.448, 1.237], [12.355, 6.172, 8.876], [0.93, 3.799, 12.006], [8.607, 8.684, 6.814], [0.337, 4.66, 3.314], [4.5, 2.101, 9.845]]}}, "run_times": ["melt and quench on a learned NEP in LAMMPS, and an anneal on PET-MAD-S 1.6, 6 runs (96 to 104 atoms): 1,090 to 1,253 s each on 4 vCPUs (AMD EPYC).", "r²SCAN+rVV10 relaxation in VASP, 6 runs (96 to 104 atoms): 453 to 3,054 s each on 16 vCPUs (AMD EPYC).", "r²SCAN response to a field in VASP, with no result, 2 runs: 3,677 to 15,307 s each on 16 vCPUs (AMD EPYC, Intel Xeon).", "r²SCAN+rVV10 elastic constants in VASP, 6 runs (96 to 104 atoms): 642 to 1,250 s each on 16 vCPUs (AMD EPYC, Intel Xeon).", "HSE06 levels in VASP, 4 runs (96 to 104 atoms): 164 to 304 s each on 16 vCPUs (AMD EPYC, Intel Xeon).", "r²SCAN optical spectrum in VASP, 4 runs (96 to 104 atoms): 529 to 835 s each on 16 vCPUs (AMD EPYC, Intel Xeon).", "r²SCAN response to a field in VASP, 2 runs (96 to 104 atoms): 4,219 to 6,132 s each on 16 vCPUs (AMD EPYC).", "r²SCAN+rVV10 force constants in VASP (104 atoms): 442 s on 16 vCPUs (Intel Xeon)."]}